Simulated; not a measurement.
{"formula": "Ba2TiS4", "space_group": "Pnma", "property": "Seebeck coefficient against doping and temperature", "of": {"carriers": "holes"}, "method": {"name": "Boltzmann equation at a constant relaxation time, on HSE06's bands with spin–orbit coupling, as our own script fitted them to its levels and r²SCAN's", "program": "The DFT code and BoltzTraP2 26.3.1", "known_error": "In our only tests with gaps over 1 eV in r²SCAN, on three oxides and TiCoSb, whose gaps reach 2.2 eV, it fell short of all 14 measured coefficients, typically by a third. Our checks add no k-points between the lines that a note describes, so a value can occasionally be off by several times what they show, above all where many bands cross near an edge, as in a supercell."}, "notes": ["Each mass is that of one parabolic band with as many holes and the same conductivity or Seebeck coefficient.", "The values without an axis are for grains of all orientations side by side.", "While one sign of carrier conducts, the coefficient depends on how the relaxation time changes with energy, and not on its length. The second set of values has scattering in proportion to the density of states, which in doped crystals missed measurements by more, nearly always falling short, and sometimes had the wrong sign.", "The highest power factor is sought among the dopings of 10¹⁷ to 10²¹ per cm³ that give the coefficient the carriers' own sign, and leave the Fermi level within 0.5 eV of the gap.", "Doping only moves the Fermi level in the static crystal's bands, which is crude at 10²¹ per cm³. Phonon drag and polarons are left out, and whether the crystal can be so doped or so heated isn't calculated.", "The remaining notes are on the crystal's structure and ground state.", "The gap in r²SCAN+rVV10 is typically 20 to 30% too narrow, by our tests."], "caution": "The crystal's structure or ground state is in some doubt; see the notes after the results.", "structure": {"cell": {"a": 9.083, "b": 6.815, "c": 12.329}, "sites": [["Ba", "4c", 0.0246, 0.25, 0.1734], ["Ba", "4c", 0.367, 0.25, 0.9168], ["Ti", "4c", 0.2721, 0.25, 0.5737], ["S", "4c", 0.0187, 0.25, 0.9067], ["S", "4c", 0.1927, 0.25, 0.4009], ["S", "8d", 0.1672, 0.5096, 0.6503]], "relaxed_in": "r²SCAN+rVV10", "starting_structure": "a measured one from the Crystallography Open Database"}, "values": {"net_doping_per_cm3": [1e+18, 1e+19, 1e+20, 1e+21], "seebeck_coefficient_microvolt_per_K": {"300 K": [542, 348, 181, 87], "600 K": [686, 489, 298, 135], "900 K": [744, 546, 350, 163]}, "seebeck_coefficient_with_scattering_by_density_of_states_microvolt_per_K": {"300 K": [461, 265, 86, 22], "600 K": [573, 376, 186, 54], "900 K": [647, 449, 255, 91]}, "seebeck_coefficient_by_axis_microvolt_per_K": {"a": {"300 K": [552, 358, 204, 102], "600 K": [709, 512, 320, 144], "900 K": [755, 557, 359, 165]}, "b": {"300 K": [533, 338, 165, 78], "600 K": [669, 472, 282, 129], "900 K": [736, 538, 342, 162]}, "c": {"300 K": [570, 376, 216, 89], "600 K": [709, 511, 318, 139], "900 K": [754, 556, 359, 166]}}, "conductivity_over_relaxation_time_1e18_per_ohm_m_s": {"300 K": [0.027, 0.27, 2.5, 18], "600 K": [0.02, 0.2, 1.9, 15], "900 K": [0.015, 0.15, 1.5, 13]}, "conductivity_over_relaxation_time_by_axis_1e18_per_ohm_m_s": {"a": {"300 K": [0.016, 0.15, 1.5, 14], "600 K": [0.013, 0.13, 1.3, 12], "900 K": [0.011, 0.11, 1.1, 10]}, "b": {"300 K": [0.053, 0.53, 4.8, 27], "600 K": [0.034, 0.34, 3.2, 23], "900 K": [0.025, 0.25, 2.4, 20]}, "c": {"300 K": [0.013, 0.13, 1.3, 12], "600 K": [0.012, 0.12, 1.2, 10], "900 K": [0.0098, 0.098, 0.97, 8.6]}}, "fermi_level_below_the_valence_band_top_eV": {"300 K": [-0.09, -0.03, 0.04, 0.16], "600 K": [-0.27, -0.15, -0.02, 0.13], "900 K": [-0.47, -0.29, -0.11, 0.09]}, "conductivity_mass_in_electron_masses": {"300 K": [1.0, 1.0, 1.1, 1.6], "600 K": [1.4, 1.4, 1.5, 1.8], "900 K": [1.8, 1.9, 1.9, 2.2]}, "seebeck_mass_in_electron_masses": {"300 K": [1.5, 1.5, 1.7, 3.1], "600 K": [2.2, 2.2, 2.3, 2.6], "900 K": [2.3, 2.3, 2.3, 2.3]}, "highest_power_factor_over_relaxation_time_1e10_W_per_m_K2_s": {"300 K": 14, "600 K": 29, "900 K": 35}, "doping_at_that_power_factor_per_cm3": {"300 K": 7e+20, "600 K": 7e+20, "900 K": 8e+20}, "seebeck_coefficient_at_that_power_factor_microvolt_per_K": {"300 K": 102, "600 K": 156, "900 K": 179}, "gap_of_these_bands_eV": 2.95}, "ground_state": {"method": "r²SCAN+rVV10", "program": "dft", "energy_above_hull_meV_per_atom": 0, "magnetic_order": "none"}, "notes_on_the_results": {"notes": ["The bands are r²SCAN's, corrected by a fit to HSE06's own levels at 47 k-points. Near the edges the fit misses a point that is left out of it by about 9 meV, on average.", "The bands have a gap of 2.95 eV, against a gap of 2.42 eV in r²SCAN with spin–orbit coupling.", "The sums count the calculated bands' states within 1.2 eV of the band edges, with BoltzTraP2's limit on the Fermi function's argument (fd._FD_XMAX) set to 60. For the second set, our script finds the mean squared velocity at each energy in bins of 0.005 meV, on up to eight randomly shifted k-meshes.", "BoltzTraP2 interpolated the bands from 351 k-points that symmetry leaves distinct, and misses further points near the edges by about 3 meV. The crystal's lattice planes lie up to 12.3 Å apart, so each k-point near a band edge was put on a line of 16 across the zone, at right angles to those planes. As a check, the sums were repeated with lines of half as many, and with a Fourier series that is smoother from one line to the next, each time with other random shifts. That changes the given tables of Seebeck coefficients and conductivities by 3% or less, with a coefficient's size taken as at least 86 μV/K and at most 500.", "The remaining notes are on the crystal's structure and ground state.", "Learned potentials relaxed some other structures of this formula and put them higher, and DFT didn't calculate them, so one may still be lower."]}, "run_times": {"this_property": ["r²SCAN single point (28 atoms, 18 k-points): 20 s on 4 vCPUs (AMD EPYC).", "r²SCAN single point (28 atoms, 48 k-points): 13 s on 16 vCPUs (AMD EPYC).", "r²SCAN single point with band energies, 2 runs (28 atoms, 18 k-points): 13 s (bands at 19 k-points) and 23 s (bands at 44 k-points) on 16 vCPUs (AMD EPYC).", "r²SCAN+SOC single point with band energies, 6 runs (28 atoms, 18 k-points): from 23 s (bands at 8 k-points) to 1.9 min (bands at 63 k-points) on 16 vCPUs (AMD EPYC), summing to 5.1 min.", "Gaussian-process model of a hybrid's correction to the bands, 4 runs: 1 to 3 s each on 4 vCPUs (AMD EPYC), summing to 7 s.", "HSE06+SOC single point with band energies, 7 runs (28 atoms, 8 k-points, bands at 6 k-points, light settings): 2.6 to 3.6 min each on 32 vCPUs (AMD EPYC), summing to 22 min.", "r²SCAN+SOC single point with band energies, 5 runs (28 atoms, 18 k-points): from 1.8 min (bands at 51 k-points) to 6.2 min (bands at 50 k-points) on 16 vCPUs (Intel Xeon), summing to 18 min.", "BoltzTraP2, band interpolation and Boltzmann transport, 3 runs (28 atoms, 30 bands): from 20 s (189 irreducible k-points) to 31 s (351 irreducible k-points) on 4 vCPUs (Intel Xeon), summing to 74 s.", "Together these used 18 vCPU-hours."]}}